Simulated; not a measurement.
{"formula": "Mg4MnTe4Se", "space_group": "I-4", "property": "infrared spectrum", "method": {"name": "r²SCAN+rVV10, from the harmonic vibrations at Γ and the Born charges, with those charges from Berry phases, and with the electronic permittivity in HSE06", "program": "dft", "known_error": "In our tests of r²SCAN on 200 measured infrared and Raman lines of 41 crystals, half of the frequencies were within 1.6% and nine in ten within 7%, soft ones worst, but no intensity was compared with a measurement; none of those tests was on a magnet."}, "notes": ["By symmetry, the optical modes are 6A, seen in Raman spectra alone; and 7B + 7E, seen in both Raman and infrared spectra.", "Only a few kinds of bond are examined in naming a mode's motion, so it may also stretch others.", "The lines are at their harmonic, transverse frequencies. Stability away from Γ wasn't calculated. Intensities are areas, averaged over directions and for a mole of the formula as it's written. A relative one has the largest as 100, and is null where symmetry forbids the line. Brackets give the direction of the field that is absorbed. Only the main shares of the kinetic energy are given.", "The values leave out spin–orbit coupling.", "The remaining notes are on the crystal's structure and ground state.", "Without a U, the gap in r²SCAN+rVV10 of a compound with moments on an open d shell can be several times too narrow.", "With spin–orbit coupling a gap in r²SCAN+rVV10 is usually too narrow, so it needn't be nearer the real one than the gap without.", "r²SCAN+rVV10 can choose the wrong magnetic order, or give one to a crystal that really has none."], "caution": "Some of these results are doubtful; see the notes after them.", "values": {"infrared_active_lines": 14, "strongest_line_cm-1": 239, "its_intensity_km_per_mol": 740, "total_intensity_km_per_mol": 2454, "highest_polar_longitudinal_frequency_cm-1": 299, "lines": [{"frequency_cm-1": 62, "symmetry": "A", "relative_intensity": null, "raman_active": true, "kinetic_energy": "Te 83%, Mg 17%"}, {"frequency_cm-1": 62, "symmetry": "E (⊥ c)", "relative_intensity": 0, "raman_active": true, "kinetic_energy": "Te 66%, Mn 17%"}, {"frequency_cm-1": 63, "symmetry": "B (∥ c)", "relative_intensity": 0, "raman_active": true, "kinetic_energy": "Te 79%"}, {"frequency_cm-1": 75, "symmetry": "A", "relative_intensity": null, "raman_active": true, "kinetic_energy": "Te 85%"}, {"frequency_cm-1": 78, "symmetry": "B (∥ c)", "relative_intensity": 0, "raman_active": true, "kinetic_energy": "Te 47%, Se 28%, Mg 16%"}, {"frequency_cm-1": 78, "symmetry": "E (⊥ c)", "relative_intensity": 0, "raman_active": true, "kinetic_energy": "Te 67%, Se 17%"}, {"frequency_cm-1": 118, "symmetry": "A", "relative_intensity": null, "raman_active": true, "kinetic_energy": "Te 99%"}, {"frequency_cm-1": 125, "symmetry": "B (∥ c)", "relative_intensity": 0, "raman_active": true, "kinetic_energy": "Te 55%, Se 41%"}, {"frequency_cm-1": 128, "symmetry": "E (⊥ c)", "relative_intensity": 0, "raman_active": true, "kinetic_energy": "Te 48%, Se 45%"}, {"frequency_cm-1": 188, "symmetry": "B (∥ c)", "relative_intensity": 11, "raman_active": true, "kinetic_energy": "Mn 72%, Te 28%", "motion": "stretches Mn–Te"}, {"frequency_cm-1": 190, "symmetry": "E (⊥ c)", "relative_intensity": 24, "raman_active": true, "kinetic_energy": "Mn 71%, Te 28%", "motion": "stretches Mn–Te"}, {"frequency_cm-1": 230, "symmetry": "A", "relative_intensity": null, "raman_active": true, "kinetic_energy": "Mg 82%, Te 18%"}, {"frequency_cm-1": 239, "symmetry": "E (⊥ c)", "relative_intensity": 100, "raman_active": true, "kinetic_energy": "Mg 85%, Te 15%"}, {"frequency_cm-1": 240, "symmetry": "B (∥ c)", "relative_intensity": 37, "raman_active": true, "kinetic_energy": "Mg 84%, Te 16%"}, {"frequency_cm-1": 243, "symmetry": "A", "relative_intensity": null, "raman_active": true, "kinetic_energy": "Mg 86%"}, {"frequency_cm-1": 251, "symmetry": "E (⊥ c)", "relative_intensity": 1, "raman_active": true, "kinetic_energy": "Mg 91%"}, {"frequency_cm-1": 255, "symmetry": "B (∥ c)", "relative_intensity": 43, "raman_active": true, "kinetic_energy": "Mg 90%"}, {"frequency_cm-1": 263, "symmetry": "B (∥ c)", "relative_intensity": 19, "raman_active": true, "kinetic_energy": "Mg 84%", "motion": "stretches Mg–Se"}, {"frequency_cm-1": 265, "symmetry": "E (⊥ c)", "relative_intensity": 95, "raman_active": true, "kinetic_energy": "Mg 80%, Se 18%", "motion": "stretches Mg–Se"}, {"frequency_cm-1": 286, "symmetry": "A", "relative_intensity": null, "raman_active": true, "kinetic_energy": "Mg 99%", "motion": "stretches Mg–Se"}]}, "structure": {"cell": {"a": 9.968, "c": 6.315}, "sites": [["Mg", "8g", 0.0946, 0.3089, 0.4828], ["Mn", "2a", 0, 0, 0], ["Te", "8g", 0.0989, 0.7985, 0.7536], ["Se", "2c", 0, 0.5, 0.25]], "relaxed_in": "r²SCAN+rVV10", "starting_structure": "a calculated one, made by putting other elements into a structure from the Materials Project or the Crystallography Open Database and relaxing it with the learned potential PET-OMat"}, "ground_state": {"method": "r²SCAN+rVV10", "program": "dft", "energy_above_hull_meV_per_atom": 21, "magnetic_order": "antiferromagnetic"}, "notes_on_the_results": {"notes": ["Those differ slightly, which adds to the error of any difference between the runs, and can by itself fail a check.", "The field's k-mesh was a little too coarse. So HSE06's response is corrected by half of the change that PBEsol+U shows from that mesh to a converged one, since HSE06's electronic permittivity changed by about that share in our tests. Uncorrected, the mean electronic permittivity is 4.92. In our tests HSE06's electronic permittivity was 5% below the measured one in MnO, and 7 to 25% below PBEsol+U's in four oxides.", "The second strongest line, at 265 cm⁻¹, is 95% as strong as the strongest, so a small error could make them change places.", "The Born charges, as means over directions and each element's atoms, are 1.94 for Mg, 1.73 for Mn, −1.84 for Te and −2.12 for Se.", "The remaining notes are on the crystal's structure and ground state.", "The ground state's band edges weren't searched for again with spin–orbit coupling, so its gap with that may be too wide."]}, "run_times": {"this_property": ["r²SCAN+rVV10 finite-difference Γ-point phonons with their ground state (20 atoms, 24 k-points, spin-polarised): 25 s on one H100 GPU.", "r²SCAN+rVV10 single point with Berry-phase polarisation, 11 runs (20 atoms, 45 k-points, spin-polarised): 37 s to 4.5 min each on 4 vCPUs, summing to 25 min.", "r²SCAN+rVV10 single point with Berry-phase polarisation (20 atoms, 45 k-points, spin-polarised): 4 s on one H100 GPU.", "r²SCAN+rVV10 single point with Berry-phase polarisation, 5 runs (20 atoms, 45 k-points, spin-polarised): 18 to 33 s each on 16 vCPUs, summing to 2.2 min.", "HSE06 single point (20 atoms, 8 k-points, spin-polarised): 87 s on 16 vCPUs (AMD EPYC).", "HSE06 DFPT permittivity and Born charges with their ground state (20 atoms, 8 k-points, spin-polarised): 31 min on 32 vCPUs (AMD EPYC).", "PBEsol+U single point, 2 runs (20 atoms, spin-polarised): 14 s (16 k-points) and 28 s (72 k-points) on 4 vCPUs (AMD EPYC 9R45).", "PBEsol+U single point with band energies, 2 runs (20 atoms, 72 k-points, spin-polarised): 25 s (bands at 3 k-points) and 3.0 min (bands at 38 k-points) on 4 vCPUs.", "PBEsol+U DFPT permittivity and Born charges with their ground state (20 atoms, 8 k-points, spin-polarised): 13 min on 4 vCPUs (Intel Xeon 6975P-C).", "PBEsol+U DFPT permittivity and Born charges with their ground state (20 atoms, 24 k-points, further k-points of its own for the field's response, spin-polarised): 8 s on one H100 GPU.", "Together these used 20 vCPU-hours and 37 s of an H100."]}}